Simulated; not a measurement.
{"formula": "Cs10PdP4S16", "space_group": "P4_2/mmc", "property": "barrier to an ion's migration", "of": {"ion": "Cs", "charge": 1, "mechanism": "vacancy", "path": "the easiest that leads in all three directions"}, "method": {"name": "r²SCAN+rVV10 in a supercell, on paths from nudged elastic bands in the learned potential PET-MAD", "program": "The DFT code, with UPET 0.3.1 and ASE 3.30 for the paths", "known_error": "For vacancies of singly charged cations in eleven crystals in our tests, plain r²SCAN missed measured barriers by 0.1 eV on average, and at worst by 0.3 eV."}, "notes": ["The barrier is the least energy, above the lowest form of one isolated vacancy, at which the hops that were found join into one network in three directions. The energy to make the vacancy, its binding to other defects, and zero-point motion are left out.", "The supercell has 124 atoms and repeats every 17.4 Å, with the crystal's lattice held. The vacancy is made by removing Cs⁺, against a uniform background charge, so no polaron goes with it.", "The potential's own figures, the neighbours at the saddle and the size corrections come from structures that the learned potential PET-MAD relaxed and DFT didn't. The potential was trained on r²SCAN, and has no notion of charge.", "Each energy has its own size correction, for the strain between the defect and its periodic copies, which the potential finds in a cell of 248 atoms. The nearest copies lie hardly farther off in the larger cell, so it shows only part of the strain.", "An element's sites are numbered in the order in which the structure lists them.", "The search follows a limited number of forms and hops, and can miss a lower path.", "Fixed settings of the search for hops, unless a run says otherwise: BFGS relaxes the defect's forms to 0.015 eV/Å or for 150 steps, whichever comes first. Each hop is first relaxed halfway along, in up to 5 of the roomiest ways past the atoms in between. Only hops that may bear on a barrier, and a few more, get a band, by one of those ways. Another way gets one only if its middle lies below that band's top, so a lower way can be missed. A band starts with 5 to 9 images between its ends, and has springs of 1 eV/Å² and the improved tangent. FIRE moves it to 0.3 eV/Å or for 25 steps, and then, with its top image climbing and looser limits for the others, to 0.04 eV/Å or for 80 steps. A band that passes a resting place is split there. A top image that hasn't settled is then moved on its own, by BFGS. A hop is given up if its ends relax to other places, if over 0.12 eV/Å is left on its top image, or if an atom jumps over 2.2 Å between images. In a larger cell BFGS relaxes each form and saddle to 0.01 eV/Å or for 110 steps, with a saddle kept from moving along its unstable mode, or along its band if none is found. It counts as lost there if its fastest atom's distance to one of its 4 nearest neighbours changes by over 0.3 Å. Any band still running 120 minutes into the search is stopped, and so is any relaxation at 180 minutes.", "Fixed settings of the denser bands in PET-MAD: up to 12 hops that still have no saddle, and may decide the easiest path or the barrier that was asked for, get such bands from two starts, and keep the lower. Those have 7 to 35 images between their ends, whatever number the run has set, and springs of 5 eV/Å². FIRE moves them whole for up to 250 steps, and only then do their top images climb, by BFGS. They are given up 220 minutes into the search, and in this potential the search's other two limits on time are 180 minutes longer than usual.", "Fixed settings of DFT's correction of a hop: it takes up to 10 quasi-Newton steps, which start from the potential's force constants and move no atom over 0.2 Å. They end once the next is predicted to change the energy by under 0.02 eV, or 0.06 after the last that is allowed, and that change is added. A saddle whose first forces reach 0.15 eV/Å (rms) is also tested by a step off it, if any step is left.", "The remaining notes are on the crystal's structure and ground state.", "The gap in r²SCAN+rVV10 is typically 20 to 30% too narrow, by our tests."], "caution": "Some of these results are doubtful; see the notes after them.", "values": {"barrier_in_all_three_directions_eV": 0.68, "hops_calculated_in_DFT": [{"between": "Cs3 and Cs4", "length_Å": 4.45, "saddle_above_the_lowest_form_eV": 0.62}, {"between": "Cs2 and Cs4", "length_Å": 4.57, "saddle_above_the_lowest_form_eV": 0.68}], "neighbours_of_the_moving_ion": {"at_the_limiting_saddle": "3 S at 3.20 to 3.35 Å and 1 P at 3.86 Å", "nearest_other_atom_there": "S at 3.87 Å", "nearest_S_there_had_they_not_moved": "2.81 Å", "nearest_S_when_it_is_on_its_lattice_site": "8 at 3.48 to 3.73 Å"}, "size_correction_in_the_barrier_eV": -0.02, "by_the_learned_potential_alone": {"barrier_in_all_three_directions_eV": 0.72, "energies_along_the_limiting_hop_without_size_correction_eV": [0.0, 0.12, 0.34, 0.6, 0.74, 0.68, 0.52, 0.35, 0.26], "limiting_hop_bows_by_Å": 0.2}}, "structure": {"cell": {"a": 13.364, "c": 11.067}, "sites": [["Cs", "4i", 0, 0.5, 0.2967], ["Cs", "4j", 0.1631, 0, 0], ["Cs", "4m", 0.347, 0.5, 0], ["Cs", "8n", 0.256, 0.256, 0.25], ["Pd", "2c", 0, 0.5, 0], ["P", "4k", 0.2394, 0.5, 0.5], ["P", "4l", 0.2632, 0, 0.5], ["S", "8o", 0, 0.1797, 0.151], ["S", "8p", 0.5, 0.3255, 0.1528], ["S", "8q", 0.116, 0.3688, 0], ["S", "8q", 0.3737, 0.1512, 0]], "relaxed_in": "r²SCAN+rVV10", "starting_structure": "a guess, made by putting other elements into another crystal's structure, and relaxing or resizing it with learned potentials"}, "ground_state": {"method": "r²SCAN+rVV10", "program": "dft", "energy_above_hull_meV_per_atom": 0, "magnetic_order": "none"}, "notes_on_the_results": {"notes": ["As the potential relaxes it, without DFT, the vacancy is lowest at Cs2. It is 0.19 eV higher at Cs3, 0.27 eV higher at Cs4 and 0.31 eV higher at Cs1.", "For the lowest vacancy, the limiting saddle and the other saddle, DFT's energy is that of a structure which the potential relaxed and DFT didn't, since DFT's forces on it were already small.", "On the potential's vacancy and saddle, r²SCAN+rVV10 found forces of 0.04 eV/Å (rms), for which the change from relaxing, under 0.02 eV, was only estimated.", "Of 13 candidate hops, the potential has a finished band for 7. With no correction for the cell's size, it has the limiting hop's top at 0.74 eV. The lowest hops that this calculation left to the potential are one from Cs2 to Cs2, of 4.36 Å along a, with its top at 0.38 eV; one from Cs3 to Cs3, of 4.09 Å along a, at 0.42 eV; one from Cs4 to Cs1, of 4.75 Å, at 1.04 eV. Those with no finished band include one from Cs2 to Cs2, of 6.33 Å, whose roughly relaxed middle lies at 1.52 eV.", "The easiest path, which crosses the crystal along c, takes 0.62 eV, by a calculation that rests partly on structures which only the potential relaxed.", "To the potential this lattice is squeezed, with a mean pressure of 0.8 GPa, which can shift its own values.", "In the supercell the potential has 0.63 eV for the saddle that limits its own easiest path, and on the same structures, with no atom moved, a second potential, PET-OMat, has 0.53 eV."]}, "run_times": {"this_property": ["The learned potential PET-MAD, relaxations and nudged elastic bands for a vacancy's hops, then single points of the smaller cell in PET-OMat (123 atoms, at least 7 paths, minima and saddles relaxed again with 247 atoms): 20 min on 16 vCPUs (AMD EPYC).", "The learned potential PET-MAD, finite-difference Hessian to precondition DFT's steps, 3 runs (123 atoms): 82 to 98 s each on 4 vCPUs (Intel Xeon), summing to 4.6 min.", "r²SCAN+rVV10 single point, 3 runs (123 atoms, 1 k-point, charged cell): 40 to 54 s each on 16 vCPUs (Intel Xeon), summing to 2.4 min.", "Together these used 6.3 vCPU-hours."]}}